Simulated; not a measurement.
{"formula": "RbKNaBP2", "space_group": "C2/m", "property": "refractive index and optical absorption", "method": {"name": "r²SCAN+rVV10 by independent particles, moved to HSE06's gap, without excitons, local fields, phonons or spin–orbit coupling", "program": "dft", "known_error": "In our tests on 54 crystals with direct gaps over 1.2 eV, it missed the refractive index measured below the gap by 3% on average, while Abbe numbers were about a quarter too high, and absorption near the edge was often only half the measured."}, "notes": ["Local fields, which are strong in a molecule or a molecular ion, would lower the index most along its bonds, and can halve the birefringence.", "The onsets share the error of HSE06's gap. In our tests on 150 semiconductors to which it gave 1 to 4 eV, HSE06 missed the measured gap by 0.3 eV on average, and was up to about 1 eV too narrow in ionic ones.", "Coordinates of k are in the reciprocal axes of the conventional cell.", "The remaining notes are on the crystal's structure and ground state.", "The gap in r²SCAN+rVV10 is typically 20 to 30% too narrow, by our tests."], "values": {"refractive_index_at_long_wavelengths": 2.17, "electronic_permittivity": 4.73, "refractive_index_at_589_nm": 2.41, "refractive_index_at_589_nm_by_polarisation": {"along b": 2.04, "perpendicular to the ab plane": 2.44, "along a": 2.69}, "birefringence_at_long_wavelengths": 0.424, "birefringence_at_589_nm": 0.65, "abbe_number": 5.4, "onset_of_direct_absorption_at_1_per_μm_eV": 2.88, "onset_above_band_gap_eV": 0.29, "onset_of_direct_absorption_at_10_per_μm_eV": 3.08, "direct_absorption_at_589_nm_per_μm": 0, "efficiency_of_an_ideal_solar_cell_0.5_μm_thick_by_direct_absorption_percent": 5.8}, "structure": {"cell": {"a": 12.359, "b": 5.107, "c": 11.947, "beta": 119.1}, "sites": [["Rb", "4i", 0.1635, 0, 0.6818], ["K", "4i", 0.4167, 0, 0.0927], ["Na", "4i", 0.1649, 0, 0.3671], ["B", "2a", 0, 0, 0], ["B", "2d", 0, 0.5, 0.5], ["P", "4i", 0.1571, 0, 0.1218], ["P", "4i", 0.4185, 0, 0.5877]], "relaxed_in": "r²SCAN+rVV10", "starting_structure": "a calculated one from the Open Quantum Materials Database"}, "ground_state": {"method": "r²SCAN+rVV10", "program": "dft", "energy_above_hull_meV_per_atom": 0, "magnetic_order": "none"}, "notes_on_the_results": {"notes": ["Every transition is moved up by 0.42 eV, which makes the least direct gap 2.76 eV, as in HSE06. The band gap in HSE06 is 2.59 eV, and without phonons nothing is absorbed between the two.", "The transition across r²SCAN+rVV10's least direct gap, at a point near k = (0.63, 0, −0.73), is weak: its Kane energy 2|p|²/m is 0.02 eV, as a mean over polarisations. The first transition at that point whose mean Kane energy is 1 eV or more lies 0.59 eV higher.", "Some polarisation reaches 1 per μm at 2.83 eV, and at 2.92 eV all of them do, a spread of 0.09 eV. The first polarisation lies along b and the last perpendicular to the bc plane, 90° apart.", "Up to 10 eV, the mean ε₂, smoothed by 0.1 eV, has peaks of 9.5 at 3.8 eV and 4.8 at 7.3 eV.", "Sunlight (AM1.5G) offers 5.2 mA/cm² above the band gap of 2.59 eV, of which a film 500 nm thick on a mirror, with no reflection at its front, absorbs 2.8 by direct transitions. With only the radiative loss of a perfect absorber with that gap, a film's efficiency would be 5.8%."]}, "run_times": {"this_property": ["HSE06 single point with band energies (12 atoms, 30 k-points, bands at 6 k-points): 25 s on 16 vCPUs (AMD EPYC).", "r²SCAN+rVV10 single point with independent-particle optics (12 atoms, 72 k-points, 36-point k-mesh for the optics, 100 bands, k·p interpolation between the k-points): 1.7 min on 4 vCPUs (Intel Xeon).", "r²SCAN+rVV10 single point with independent-particle optics (12 atoms, 72 k-points, 1 k-point for the optics, 23 empty bands): 38 s on 4 vCPUs (Intel Xeon).", "Together these used 16 vCPU-minutes."]}}